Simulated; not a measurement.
{"formula": "Ti2Pd3Pt3", "space_group": "P6_3/mmc", "property": "plasma frequency and Fermi velocity", "method": {"name": "r²SCAN", "program": "The DFT code and BoltzTraP2 26.3.1", "known_error": "In our tests on 28 metals, its plasma frequencies missed the measured ones by 13% in the median and were mostly too high, most of all in the magnets Fe and FeSn, at 1.7 and 2.6 times the measured."}, "notes": ["BoltzTraP2 interpolated the bands from 95 irreducible k-points. The sums over the Fermi surface are at 300 K, without spin–orbit coupling. The plasma frequency is Drude's, unscreened. All electrons are taken to have one mean free path λ, which isn't calculated. Correlations that make electrons heavier are left out."], "values": {"plasma_frequency_eV": 2.52, "rms_fermi_velocity_1e5_m_per_s": 3.88, "resistivity_times_mean_free_path_1e-16_ohm_m2": 33.1, "lowest_plasma_frequency_eV": 2.23, "highest_plasma_frequency_eV": 3.02, "resistivity_times_mean_free_path_along_best_axis_1e-16_ohm_m2": 21.7, "resistivity_times_mean_free_path_along_worst_axis_1e-16_ohm_m2": 45.0}, "structure": {"cell": {"a": 5.524, "c": 9.019}, "sites": [["Ti", "2a", 0, 0, 0], ["Ti", "2c", "1/3", "2/3", 0.25], ["Pd", "6g", 0.5, 0, 0], ["Pt", "6h", 0.8331, 0.6662, 0.25]], "relaxed_in": "r²SCAN", "starting_structure": "a calculated one, made by putting other elements into a structure from the Materials Project or the Crystallography Open Database and relaxing it with the learned potential PET-OMat"}, "ground_state": {"method": "r²SCAN", "program": "dft", "energy_above_hull_meV_per_atom": 0, "magnetic_order": "none"}, "notes_on_the_results": {"notes": ["The plasma frequency is 2.23 eV in the ab plane and 3.02 along c, with a root mean square of 2.52. On their own k-mesh, these sums have 0.24 states per eV and atom at the Fermi level.", "The resistivity times λ is 45.0 × 10⁻¹⁶ Ω m² in the ab plane and 21.7 along c, with a harmonic mean of 33.1."]}, "run_times": {"this_property": ["r²SCAN single point with band energies, 3 runs (16 atoms, 245 k-points): from 10 s (bands at 36 k-points) to 38 s (bands at 320 k-points) on 16 vCPUs (AMD EPYC), summing to 65 s.", "BoltzTraP2, band interpolation and Boltzmann transport, 2 runs (16 atoms): 3 s (10 bands, 36 irreducible k-points) and 4 s (12 bands, 95 irreducible k-points) on 4 vCPUs.", "Together these used 18 vCPU-minutes."]}}